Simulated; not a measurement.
{"formula": "VFe6Si5", "space_group": "Immm", "property": "magnetic moments under pressure", "method": {"name": "r²SCAN, from cells of slightly less and more volume with the shape and atoms relaxed, at 0 K", "program": "dft", "known_error": "In our tests of r²SCAN on three strongly magnetic metals, the net moment's fall with pressure was within 12% of the measured one in two of them, but three times too small in YFe₂, and in 29 crystals whose d ln m/d ln V was 1 or more, another meta-GGA found no magnetic order in half, and typically differed by a factor of two in the rest."}, "notes": ["The remaining notes are on the crystal's structure and ground state.", "r²SCAN puts the magnetic metals Cr, Fe and Co too low in energy beside many of their compounds, so one that has been made can seem unstable, most of all where that element is among its competing phases.", "r²SCAN can give a metal moments that are too large, or that the real one lacks, and can choose the wrong order."], "caution": "The crystal's structure or ground state is in some doubt; see the notes after the results.", "values": {"log_moment_slope_with_log_volume": 6.15, "hydrostatic_bulk_modulus_GPa": 243}, "structure": {"cell": {"a": 3.913, "b": 5.444, "c": 11.78}, "sites": [["V", "2a", 0, 0, 0], ["Fe", "4h", 0, 0.245, 0.5], ["Fe", "8l", 0, 0.2528, 0.1685], ["Si", "2d", 0.5, 0, 0.5], ["Si", "4i", 0, 0, 0.3319], ["Si", "4j", 0.5, 0, 0.1647]], "relaxed_in": "r²SCAN", "starting_structure": "a guess, made by putting other elements into another crystal's structure, and relaxing or resizing it with learned potentials"}, "ground_state": {"method": "r²SCAN", "program": "dft", "energy_above_hull_meV_per_atom": 7, "magnetic_order": "antiferromagnetic"}, "notes_on_the_results": {"notes": ["With 2% less and more volume (steps of 0.02 in ln V), and the shape and atoms relaxed, in the same magnetic order, the pressure changes by +5.18 and −4.56 GPa, which is a bulk modulus of 243 GPa. Each 1% of volume changes a by 0.34%, b by 0.30% and c by 0.36%.", "The integral of the spin density's size, which is 0.36 μB per atom, changes by −11.18% when squeezed and by +13.41% when stretched, so d ln m/d ln V is 6.15.", "The remaining notes are on the crystal's structure and ground state.", "In its magnetic order, a distortion strains the crystal by up to 1.6%, which is averaged out in the structure that is given."]}, "run_times": {"this_property": ["r²SCAN relaxation in a fixed cell, 7 runs (24 atoms, 392 k-points, spin-polarised): from 85 s (1 step) to 2.4 min (3 steps) on 16 vCPUs (AMD EPYC), summing to 14 min."]}}